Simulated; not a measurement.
{"formula": "TaVSn", "space_group": "Cmcm", "property": "orbital make-up of the electronic states", "method": {"name": "r²SCAN, with Löwdin's projections of the states", "program": "our DFT code", "known_error": "In our tests on 61 crystals, our DFT code and VASP agreed within 0.05 eV on a centre and 1 point on a share nine times in ten, but another choice of orbitals often changes a share by 10 to 60% of itself, and typically moves a centre by 0.1 eV, or by 0.3 for an early metal's d and 0.7 for a metal's p."}, "notes": ["Our DFT code projects the states on free atoms' orbitals, made orthogonal by Löwdin's method, and our own script averages over energy, so counts and shares are approximate.", "A shell's centre is the mean energy of the middle 80% of its filled states, over all its element's atoms, and its marks are the means around their 10% and 90% points. Its count includes its share of the bonds, so a formally empty shell has one too.", "Energies are from the Fermi level, and states are counted down to −17 eV. A shell may have gaps between its marks, so its centre is a mean and needn't be a level. Weight in a distant band can pull a mark far out, and the centre too.", "Densities of states are of both spins, and are converged to about 5%, except beside narrow peaks and in dips. Those at the Fermi level are averaged over about 0.1 eV, so beside a steep edge they take in its tail.", "The rest of the states lies in shells that aren't named, such as most elements' outer s, or in no orbital, as between the atoms. Most metals' empty p shells aren't projected on, so their neighbours' counts and shares take in part of that weight.", "These states are calculated without spin–orbit coupling, which would split Sn 5p and Ta 5d.", "The remaining notes are on the crystal's structure and ground state.", "r²SCAN puts grey tin, the reference for Sn, about 0.1 eV per atom too far below white tin, the metal (against the real difference in Mehl et al., arXiv:2010.07168). So a metal's formation energy can be about 0.1 eV too high for each Sn atom, as our fit to measured intermetallics also finds, with a wide scatter. That changes its energy above the hull only where elemental Sn is a competing phase.", "r²SCAN can give a metal moments that are too large, or that the real one lacks, and can choose the wrong order.", "r²SCAN's large moments on V made several metals' volumes over 5% too large in our tests."], "caution": "The crystal's structure or ground state is in some doubt; see the notes after the results.", "values": {"filled_shells": {"Ta 5d": {"electrons_per_atom": 4.2, "centre_eV": -2.25, "lower_mark_eV": -5.0, "upper_mark_eV": -0.7}, "V 3d": {"electrons_per_atom": 4.0, "centre_eV": -1.75, "lower_mark_eV": -4.0, "upper_mark_eV": -0.5}, "Sn 5s": {"electrons_per_atom": 1.3, "centre_eV": -8.56, "lower_mark_eV": -10.3, "upper_mark_eV": -4.4}, "Sn 5p": {"electrons_per_atom": 2.9, "centre_eV": -3.77, "lower_mark_eV": -6.7, "upper_mark_eV": -1.5}}, "states_at_the_fermi_level_per_eV_per_atom": 0.58, "mean_states_per_eV_per_atom_in_ranges_from_the_fermi_level": {"−1.5 to 0 eV": 0.75, "−0.3 to 0 eV": 0.45, "0 to 0.3 eV": 0.78, "0 to 1.5 eV": 0.83}, "shares_at_the_fermi_level_percent": {"V 3d": 53, "Ta 5d": 32, "Sn 5p": 7, "Sn 5s": 2, "the rest": 6}, "states_at_the_fermi_level_per_eV_per_atom_of_its_element": {"Ta 5d": 0.55, "V 3d": 0.92, "Sn 5s": 0.029, "Sn 5p": 0.12}}, "structure": {"cell": {"a": 3.482, "b": 13.645, "c": 4.481}, "sites": [["Ta", "4c", 0, 0.2379, 0.25], ["V", "4c", 0, 0.5754, 0.25], ["Sn", "4c", 0, 0.9081, 0.25]], "relaxed_in": "r²SCAN", "starting_structure": "a calculated one from the Alexandria database"}, "ground_state": {"method": "r²SCAN", "program": "our DFT code", "energy_above_hull_meV_per_atom": 79, "magnetic_order": "antiferromagnetic"}, "notes_on_the_results": {"notes": ["Within 1.5 eV of the Fermi level the density of states, per eV and atom and averaged over about 0.1 eV, is highest (1.20) at −1.15 eV. It stays above half of that from −2.68 to −0.63 eV, which reaches beyond those 1.5 eV. Within 1.5 eV of the Fermi level it is lowest (0.42) at −0.10 eV.", "The remaining notes are on the crystal's structure and ground state.", "In its magnetic order, a distortion strains the crystal by up to 0.2%, which is averaged out in the structure that is given."]}, "run_times": {"this_property": ["Our DFT code, r²SCAN single point with density of states (12 atoms, 240 k-points, 1,500-point k-mesh for the density of states, spin-polarised): 85 s on 16 vCPUs (Intel Xeon)."]}}